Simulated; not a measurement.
{"formula": "FeTeCl7", "space_group": "P1", "property": "magnetocrystalline anisotropy and orbital moments", "method": {"name": "r²SCAN with spin–orbit coupling, in the projected form, by second variation, without the spins' canting", "program": "dft", "known_error": "On insulators with first-row d³ or high-spin d⁵ ions in our tests, it missed the measured anisotropy by up to 0.35 meV per magnetic atom. On eight of those in the DFT code, second variation missed by up to 0.13 meV, which was half of that crystal's measured value, and gave the wrong sign for one with a tiny anisotropy. r²SCAN has no unique form for spins that can tilt. On 60 random magnets with small cells, in the DFT code but with older PAW data and coarser k-meshes, the spin–orbit part in its multicollinear form, which we trust less, differed from the projected form's by a median of 21%, and had the other sign for 6."}, "notes": ["These values belong to the calculated collinear order, which may well not be the real one, and another order would have others.", "In the calculated order, spins are opposed in all of the Fe1–Fe2 pairs at 6.21 Å and in none of the Fe1–Fe1 pairs at 6.45 Å. An element's sites are numbered as they come in the structure. The real crystal's pattern can be another.", "The anisotropy is for 0 K, and includes the dipolar energy. We haven't tested the orbital moments against measurements.", "The remaining notes are on the crystal's structure and ground state.", "In our tests on five chlorides and bromides, the gap in r²SCAN with a U was up to 1.5 eV too narrow.", "r²SCAN+U+rVV10 can choose the wrong magnetic order, or give one to a crystal that really has none."], "caution": "Some of these results are doubtful; see the notes after them.", "values": {"anisotropy_constant_MJ_per_m3": 0.056, "anisotropy_energy_meV_per_magnetic_atom": 0.089, "easy_axis": "[1 −0.23 −0.20]", "hard_axis": "[0.15 −0.12 1]", "direction_is_clear_of_the_known_error": false, "orbital_moments_μB": {"spins along [1 −0.23 −0.20]": {"Fe1": 0.031, "Fe2": 0.031, "Cl1": 0.003, "Cl2": 0.004, "Cl4": 0.007, "Cl5": 0.002, "Cl9": 0.002, "Cl11": 0.003, "Cl13": 0.007, "Cl14": 0.004}, "spins along [0.26 1 −0.05]": {"Fe1": 0.03, "Fe2": 0.028, "Cl1": 0.003, "Cl2": 0.004, "Cl4": 0.004, "Cl5": 0.004, "Cl9": 0.004, "Cl11": 0.003, "Cl13": 0.007, "Cl14": 0.003}}}, "structure": {"cell": {"a": 6.449, "b": 8.289, "c": 9.815, "alpha": 85.28, "beta": 77.41, "gamma": 82.4}, "sites": [["Fe", "1a", 0, 0, 0], ["Fe", "1a", 0.2566, 0.4247, 0.4519], ["Te", "1a", 0.4471, 0.3824, 0.9737], ["Te", "1a", 0.6939, 0.8104, 0.4305], ["Cl", "1a", 0.0522, 0.6413, 0.5495], ["Cl", "1a", 0.1559, 0.3737, 0.258], ["Cl", "1a", 0.1544, 0.505, 0.8849], ["Cl", "1a", 0.2255, 0.2166, 0.5987], ["Cl", "1a", 0.3394, 0.0535, 0.9458], ["Cl", "1a", 0.4218, 0.9254, 0.3173], ["Cl", "1a", 0.4807, 0.7998, 0.6539], ["Cl", "1a", 0.5603, 0.6264, 0.0148], ["Cl", "1a", 0.5954, 0.4788, 0.3931], ["Cl", "1a", 0.6764, 0.3549, 0.7568], ["Cl", "1a", 0.7948, 0.2138, 0.1007], ["Cl", "1a", 0.8185, 0.054, 0.4572], ["Cl", "1a", 0.9011, 0.9268, 0.8212], ["Cl", "1a", 0.9942, 0.7914, 0.1598]], "relaxed_in": "r²SCAN+U+rVV10 (U = 2.5 eV on Fe)", "starting_structure": "a measured one from the Crystallography Open Database"}, "ground_state": {"method": "r²SCAN+U+rVV10", "program": "dft", "energy_above_hull_meV_per_atom": 18, "magnetic_order": "ferrimagnetic", "kind_of_order_is_decided_in_this_method": false}, "notes_on_the_results": {"notes": ["Spin–orbit coupling is added to the collinear state by second variation. In r²SCAN the spin moments within atomic spheres are Fe1 3.75, Fe2 −3.75, Cl1 −0.14, Cl2 −0.14, Cl4 −0.21, Cl5 0.14, Cl9 −0.14, Cl11 0.14, Cl13 0.22, Cl14 0.14 μB. This calculation leaves out the U, so its moments and gap differ from the ground state's. Without spin–orbit coupling, and on a rough k-mesh, the gap is about 2.1 eV.", "The easiest direction comes out as [1 −0.23 −0.20]. Spins along [0.26 1 −0.05] cost 0.089 meV per magnetic atom more, and along [0.15 −0.12 1], the hardest, 0.152. The barrier between the first two is K = 0.056 MJ/m³. In our tests on insulators semilocal functionals have missed by as much as this K, so which direction is easiest is in some doubt.", "In meV per magnetic atom, the energy along [0.26 1 −0.05] less that along [1 −0.23 −0.20] is made of +0.083 from spin–orbit coupling in second variation and +0.006 from the dipolar fields between the atoms (without a sample's shape). Half the change in each element's spin–orbit energy is Fe +0.051, Te +0.001, Cl +0.030. That splits what two elements cause together equally between them, and would add up to the first part if second order were exact.", "Orbital moments are means over a site's atoms, projected on orthogonalised (Löwdin) atomic orbitals, in second variation, and positive where parallel to the atom's spin.", "The dipolar part is summed over the spin density of the run without spin–orbit coupling. It leaves out each atom's field on itself, taking an atom to be all the points that lie nearest to it. With touching spheres as the atoms, it would be +0.007 meV per magnetic atom, in place of +0.006.", "In its projected form, r²SCAN sees the spin density only along the direction that is being tested, so a tilt of the spins away from that direction has no exchange field. Symmetry lets the spins cant when they lie along some of these directions. The projected form leaves out the energy of that canting, which can exceed the whole anisotropy, and reverse its sign. Second variation in the multicollinear form, which includes canting but can also give an ion a false anisotropy, above all one of spin ½, would make the whole energy along [0.26 1 −0.05] less that along [1 −0.23 −0.20] +0.089 meV per magnetic atom, in place of +0.089.", "The finest k-mesh has 192 points, with a smearing of 0.05 eV. The directions are compared by their free energies at that smearing. The PAW data and the cutoff, of 561 eV, are the defaults of the DFT code.", "The remaining notes are on the crystal's structure and ground state.", "Its opposed Fe moments are equal, as in an antiferromagnet, and it counts as ferrimagnetic only because no symmetry relates their sites."]}, "run_times": {"this_property": ["r²SCAN single point (18 atoms, 24 k-points, spin-polarised): 32 s on 8 vCPUs (Intel Xeon).", "NumPy and SciPy, dipolar sum over the spin density: 18 s on 8 vCPUs (Intel Xeon).", "r²SCAN single point with force-theorem magnetic anisotropy, continued from the converged state, 3 runs (18 atoms, 24 k-points, spin-polarised): from 2.4 min to 9.6 min (192-point k-mesh for the non-self-consistent bands) on 8 vCPUs (Intel Xeon), summing to 19 min.", "Together these used 2.6 vCPU-hours."]}}